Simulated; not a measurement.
{"property": "adsorption energy", "adsorbate": "SiMe3(OMe)", "adsorbate_name": "methoxytrimethylsilane", "adsorbate_formula": "C4H12OSi", "surface": "Ru(0001), with a quarter layer of O in hcp hollows (2×2)", "series": ["Adsorption of trimethylsilyl compounds, Me3SiX, on Ru(0001), with a quarter layer of O in hcp hollows (2×2), changing the group X", "Adsorption of SiMe3(OMe) on metals with adsorbed O, changing the metal, with its usual cover of O", "Adsorption of SiMe3(OMe) on the metals, nitrides and oxides that meet in selective deposition, changing the surface", "Adsorption of SiMe3(OMe) on Ru(0001), changing how the surface is ended"], "definition": "The energy of the slab with one adsorbate, less those of the relaxed clean slab and the free adsorbate, so that a negative one means binding. It has no zero-point, thermal or spin–orbit term.", "method": "Plane-wave PAW DFT, with a dipole correction and Gaussian smearing of 0.2 eV, extrapolated to none. r²SCAN+rVV10 relaxed the slabs at a cutoff of 570 eV with a shifted 2×2 mesh, and their energies are single points with a shifted 3×3 mesh. rev-vdW-DF2 and vdW-DF2 each relaxed the lowest structure and its references again, with no search of its own (so a looser form may be lower in it) and with the slab scaled to its own lattice, at 510 eV (570 for vdW-DF2). The free adsorbate is in a box, at Γ with 0.01 eV of smearing, relaxed from a conformer that the learned potential OrbMol chose. The DFT code's cutoffs are the middle of a smooth edge, and its single points have its search for lower electronic states. The slab's runs have no spin.", "slab": "The slab was cut from the bulk crystal, with 4 atomic layers. The lowest 2 are held at the bulk's places. Its cell has 64 Ru and 4 O, and one adsorbate on one side, which is 0.99 per nm².", "search": "The learned potential PET-MAD with D3 and another learned potential proposed poses from 240 starts and 48 further moves. DFT took a few steps in 10 trials, and went on to relax 4. The search was for the whole molecule, and didn't look for its reactions, whose products may lie much lower. Starts were put in contact, so a barrier may lie between the gas and a structure here.", "known_errors": "This sort of face wasn't checked against measurements. On others r²SCAN+rVV10 mostly bound small adsorbates too strongly, with mean errors of 23% for atoms, radicals and CO on bare metals, 31% for other molecules there and 41% on bare conducting compounds. Against the RPA on its own structures, on Cu, Ru, Mo and TiN, r²SCAN+rVV10 bound molecules more strongly by 0.42 eV on average (44%, in 38 cases), and atoms and radicals by 0.45 eV (12%, in 17). rev-vdW-DF2 did so by 21% and 13%. In 70 random cases, two searches that were at least as thorough as this one differed by over 0.05 eV in five (by up to 1.2 eV, or about 50%), and in a sixth only one of them found a minimum with the molecule whole. So a lower structure is missed in a few per cent or more. In 25 cases, 1.3 to 2 times the area moved the energy by 0.02 eV on average (1%), and 0.19 at most. On ten metallic faces two more held layers moved CO's and O's energies by 0.06 eV on average (2%), and by 0.13 at most.", "adsorption_energy_eV": {"r²SCAN+rVV10": -0.97, "rev-vdW-DF2": -0.72, "vdW-DF2": -0.59}, "agreement": "The 3 functionals agree on the sign. They span 0.38 eV, or 39% of r²SCAN+rVV10's value.", "log10_of_the_desorption_rate_per_s": {"about": "Only an estimate, which takes the binding energy for the barrier. Its prefactor of 1e16 per second is assumed, and could be off by two or three powers of ten. Each 0.1 eV of error in the energy is about another, and r²SCAN+rVV10 mostly binds too strongly, so the true rate is probably higher, and may lie outside the range. A reaction may come first.", "150 °C": {"r²SCAN+rVV10": 4, "range_over_the_functionals": [4, 9]}, "300 °C": {"r²SCAN+rVV10": 7, "range_over_the_functionals": [7, 11]}}, "in_r²SCAN+rVV10": {"geometry": {"about": "A bond here is a distance within 0.4 Å of the sum of two covalent radii, or 0.3 Å with H, and a partial one within about 0.7 Å.", "binding": "Its H is near enough to the surface's Ru for a long or partial bond.", "bonds_to_the_surface": {"adsorbate H (which had bonds to 1 C) to surface Ru": {"ang": [2.08], "bond_index_ICOBI": [0.06]}}, "height_of_its_lowest_O_over_the_outermost_O_ang": 1.47, "its_most_changed_bonds_free_and_adsorbed_ang": {"Si–O": [[1.653, 1.681]], "C–H": [[1.092, 1.119], [1.09, 1.092], [1.093, 1.094], [1.096, 1.095]], "C–O": [[1.413, 1.431]]}, "largest_move_in_the_slab_but_for_H_ang": {"O": 0.08}, "shortest_distance_to_its_periodic_images_ang": 5.39}, "parts_of_the_energy_eV": {"straining_the_slab": 0.08, "straining_the_adsorbate": 0.09, "between_its_periodic_images_without_the_slab": 0.0, "joining_the_two_in_those_shapes": -1.14}, "rVV10's_term_within_the_whole_eV": -0.61, "bader_charges_e": {"net_on_the_adsorbate's_atoms": 0.05, "at_its_closest_bonds_before_and_after": {"adsorbate H (which had bonds to 1 C)": [0.0, -0.01], "surface Ru": [-0.01, 0.03]}}, "dipole_of_the_free_adsorbate_debye": 0.98, "work_function_clean_and_covered_eV": [5.29, 4.1], "d_band_centre_of_the_clean_site_from_the_fermi_level_eV": {"Ru": -1.64}, "other_relaxed_structures": [{"binding": "Its O is bonded to 1 Ru of the surface.", "closest_bonds": ["adsorbate O (which had bonds to 1 C and 1 Si) to surface Ru (which had 1 O among its neighbours), 2.50 Å"], "energy_from_the_same_zero_eV": -0.95}], "structure": {"about": "In Å, from the slab's nearest atom, with z along the outward normal.", "cell_ang": [[10.788, 0.0, 0.0], [-5.394, 9.343, 0.0], [0.0, 0.0, 28.0]], "adsorbate": ["Si 1.67 0.14 3.73", "C 1.52 1.43 5.05", "H 0.71 1.19 5.75", "H 1.29 2.40 4.61", "H 2.44 1.53 5.63", "C 0.10 0.09 2.71", "H -0.78 -0.20 3.28", "H -0.09 1.08 2.29", "H 0.22 -0.71 1.94", "C 2.05 -1.54 4.43", "H 1.23 -1.87 5.08", "H 2.96 -1.54 5.04", "H 2.17 -2.27 3.63", "C 4.23 0.46 3.11", "O 2.88 0.62 2.67", "H 4.32 0.60 4.19", "H 4.84 1.23 2.62", "H 4.61 -0.53 2.84"], "nearest_atoms_of_the_slab": ["Ru 0.00 0.00 0.00", "O 0.01 3.11 1.20", "O 5.41 3.11 1.20", "Ru 2.71 0.10 0.13", "O 2.70 -1.64 1.17", "Ru 1.28 -2.41 0.04", "Ru -1.43 2.30 0.05", "Ru 3.98 2.31 0.03", "Ru -1.27 -2.40 0.05", "Ru 5.40 0.00 -0.03", "Ru 1.44 2.31 0.04", "O -2.68 -1.56 1.20", "Ru 4.14 -2.40 0.05", "Ru 6.83 2.29 0.06", "Ru -2.70 0.09 0.06"]}}, "as_the_other_functionals_relaxed_it": {"rev-vdW-DF2": {"lattice_longer_by_percent": 0.5, "binding": "1 of its H is bonded to 1 Ru of the surface.", "bond_from_its_H_to_Ru_ang": 2.07}, "vdW-DF2": {"lattice_longer_by_percent": 3.6, "distance_from_its_H_to_Ru_ang": 2.42}}, "orbital_levels_from_the_vacuum_eV": {"about": "An empty level within 1.2 eV of the vacuum is left out.", "r²SCAN+rVV10": {"free_adsorbate": {"highest_filled": -6.44}}}, "runs_below": "They are those on the slab with its adsorbate, and any that ran out of memory. The references' had like inputs, and are left out with their warnings. The first steps were stopped after six on purpose, which the DFT code can call a failure.", "run_times": ["relaxations with a learned potential, and not DFT (86 atoms): 37 s on one shared H100.", "search for poses with the learned potential PET-MAD-S 1.6.0 and D3 (86 atoms): 971 s on 16 vCPUs (AMD EPYC).", "r²SCAN+rVV10 first steps from several poses in the DFT code, 3 runs (86 atoms): 526 to 1,180 s each on 8 vCPUs (AMD EPYC).", "r²SCAN+rVV10 relaxation, 4 runs (86 atoms): 249 to 1,186 s each on 8 vCPUs (AMD EPYC).", "r²SCAN+rVV10 single point, 4 runs (86 atoms): 434 to 758 s each on 8 vCPUs (AMD EPYC).", "rev-vdW-DF2 relaxation (86 atoms): 489 s on 8 vCPUs (AMD EPYC).", "rev-vdW-DF2 single point (86 atoms): 130 s on 8 vCPUs (AMD EPYC).", "vdW-DF2 relaxation (86 atoms): 746 s on 8 vCPUs (AMD EPYC).", "vdW-DF2 single point (86 atoms): 138 s on 8 vCPUs (AMD EPYC)."]}